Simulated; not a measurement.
{"formula": "Sr3Au4Si2", "space_group": "C2/m", "property": "electric field gradients and quadrupole couplings", "method": {"name": "r²SCAN", "program": "dft", "known_error": "These runs use's own PAW data, which differ from the ground state's."}, "notes": ["The gradients are for atoms at rest. Vzz is the tensor's principal value of largest size. A coupling is the size of eQVzz/h, for the isotope's tabulated quadrupole moment Q (Stone, IAEA, INDC(NDS)-0833, 2021). A site's number counts its element's sites in the structure's order.", "Spin–orbit coupling is left out, which can move the gradients at and beside Au. In our tests it moved some heavy elements' by next to nothing, and Bi's in Bi₂Se₃ by over half."], "caution": "Some of these results are doubtful; see the notes after them.", "values": {"sites": {"Sr1": {"Vzz_1e21_V_per_m2": 3.74, "asymmetry": 0.97, "isotope": "87Sr", "quadrupole_coupling_size_MHz": 27.6, "highest_NQR_line_MHz": 4.23}, "Sr2": {"Vzz_1e21_V_per_m2": -3.86, "asymmetry": 0.6, "isotope": "87Sr", "quadrupole_coupling_size_MHz": 28.5, "highest_NQR_line_MHz": 4.61}, "Au1": {"Vzz_1e21_V_per_m2": -37.2, "asymmetry": 0.78, "Vzz_axis": "along b", "isotope": "197Au", "quadrupole_coupling_size_MHz": 492, "highest_NQR_line_MHz": 270}, "Au2": {"Vzz_1e21_V_per_m2": 35.4, "asymmetry": 0.73, "Vzz_axis": "at 90° to its shortest bond (to Si)", "isotope": "197Au", "quadrupole_coupling_size_MHz": 468, "highest_NQR_line_MHz": 254}, "Si": {"Vzz_1e21_V_per_m2": 0.58, "asymmetry": 0.92}}}, "structure": {"cell": {"a": 11.673, "b": 4.426, "c": 8.869, "beta": 101.07}, "sites": [["Sr", "2a", 0, 0, 0], ["Sr", "4i", 0.3327, 0, 0.3338], ["Au", "4i", 0.0592, 0, 0.3762], ["Au", "4i", 0.288, 0, 0.9249], ["Si", "4i", 0.3972, 0, 0.7146]], "relaxed_in": "r²SCAN", "starting_structure": "a calculated one from the Alexandria database"}, "ground_state": {"method": "r²SCAN", "program": "dft", "energy_above_hull_meV_per_atom": 17, "magnetic_order": "none"}, "notes_on_the_results": {"notes": ["By Löwdin's projections in the DFT code, Au1's d orbitals hold 9.60 electrons, and dxy + dx²−y² − (dxz + dyz)/2 − dz² is +0.10, with z along the axis of Vzz; Au2's d orbitals hold 9.67 electrons, and dxy + dx²−y² − (dxz + dyz)/2 − dz² is −0.05, with z along the axis of Vzz. These counts move charge from anions to cations, so they compare only between sites with like neighbours, and to about 0.03 electron. A positive imbalance makes Vzz more positive, but uneven p orbitals, which aren't counted, often outweigh it.", "The gradient at Au1 and Au2 is less sure than the known error says. Those of linear gold(I) were 11 to 38% too small, and those of square-planar gold(III) up to 1.9 mm/s off, most of all where the measured one is near zero.", "At Sr1, Sr2 and Si, a coarser mesh of k-points may change the gradient by up to a quarter, or by 0.04 × 10²¹ V/m² where it is small.", "Where the asymmetry is near 1, Vzz's sign and axis say little."]}, "run_times": {"this_property": ["r²SCAN single point with electric field gradients (9 atoms, 1,920 k-points): 45 s on 16 vCPUs (Intel Xeon).", "r²SCAN single point with electric field gradients on a coarser k-mesh as a check (9 atoms, 810 k-points): 46 s on 4 vCPUs (Intel Xeon).", "r²SCAN single point (9 atoms, 450 k-points): 8 s on 16 vCPUs (AMD EPYC).", "Together these used 17 vCPU-minutes."]}}